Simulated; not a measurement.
{"formula": "Fr2AgNbS4", "space_group": "Fddd", "property": "electric field gradients and quadrupole couplings", "method": {"name": "r²SCAN+rVV10", "program": "dft", "known_error": "In our tests on 74 crystals, 83 quadrupole couplings of various elements lay typically 10% from the measured ones, and within 25% four times in five, though small ones can be far off."}, "notes": ["The gradients are for atoms at rest. Vzz is the tensor's principal value of largest size. A coupling is the size of eQVzz/h, for the isotope's tabulated quadrupole moment Q (Stone, IAEA, INDC(NDS)-0833, 2021).", "We haven't compared a gradient at Fr with measurement, so the known error doesn't cover it.", "The values leave out spin–orbit coupling.", "The remaining notes are on the crystal's structure and ground state.", "Nearly all the compounds of Fr from which the hull is built are copies of like elements' compounds, so a missing competing phase is likelier than usual.", "r²SCAN+rVV10 puts Cu's and Ag's filled d levels too high, so such a compound's gap is typically 0.6 to 1.1 eV too narrow, and can close."], "values": {"sites": {"Fr": {"Vzz_1e21_V_per_m2": 4.35, "asymmetry": 0.53}, "Ag": {"Vzz_1e21_V_per_m2": -4.98, "asymmetry": 0.18}, "Nb": {"Vzz_1e21_V_per_m2": -1.05, "asymmetry": 0.13, "Vzz_axis": "along b", "isotope": "93Nb", "quadrupole_coupling_size_MHz": 8.09, "highest_NQR_line_MHz": 1.35}, "S": {"Vzz_1e21_V_per_m2": 4.35, "asymmetry": 0.41, "isotope": "33S", "quadrupole_coupling_size_MHz": 7.31, "highest_NQR_line_MHz": 3.75}}}, "structure": {"origin_choice": 2, "cell": {"a": 5.948, "b": 14.276, "c": 24.888}, "sites": [["Fr", "16g", 0.125, 0.125, 0.4458], ["Ag", "8a", 0.125, 0.125, 0.125], ["Nb", "8b", 0.125, 0.125, 0.625], ["S", "32h", 0.0925, 0.2804, 0.9286]], "relaxed_in": "r²SCAN+rVV10", "starting_structure": "a guess, made by putting other elements into another crystal's structure, with its cell estimated from like compounds, by learned potentials and a fit to DFT's volumes"}, "ground_state": {"method": "r²SCAN+rVV10", "program": "dft", "energy_above_hull_meV_per_atom": 0, "magnetic_order": "none"}, "notes_on_the_results": {"notes": ["By Löwdin's projections, Nb's d orbitals hold 3.96 electrons, and dxy + dx²−y² − (dxz + dyz)/2 − dz² is −0.02, with z along the axis of Vzz. These counts move charge from anions to cations, so they compare only between sites with like neighbours, and to about 0.03 electron. A positive imbalance makes Vzz more positive, but uneven p orbitals, which aren't counted, often outweigh it."]}, "run_times": {"this_property": ["r²SCAN+rVV10 single point with electric field gradients (16 atoms, 80 k-points): 22 s on 16 vCPUs (Intel Xeon).", "r²SCAN+rVV10 single point (16 atoms, 80 k-points): 27 s on 16 vCPUs (Intel Xeon).", "Together these used 13 vCPU-minutes."]}}